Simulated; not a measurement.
{"formula": "Ag2V4O11", "space_group": "C2/m", "property": "point defect", "of": {"defect": "Eu on Ag's site"}, "method": {"name": "r²SCAN supercell at one k-point, searched from several starting structures in PBEsol, corrected for its size, and set against HSE06's band edges", "program": "VASP 6.6.1, with our DFT code for the band edges and the permittivity, and pydefect 0.10.1 for the correction", "known_error": "Levels of a 4f shell weren't checked against measurement, but in r²SCAN Eu's lay 1.1 and 2.9 eV nearer the valence band, in two crystals, than an empirical model of spectra puts them; formation energies were 0.5 eV off for Schottky and Frenkel pairs, nearly all in halides, and a like calculation of neutral oxygen vacancies was 0.8 eV off."}, "notes": ["Charges from +4 to 0 were calculated, in a supercell of 102 atoms whose images lie 10.1 Å apart. There, at one mean-value k-point, away from Γ, VASP relaxed 17 defect structures with PBEsol, and then, with r²SCAN, the best at each charge that the defect held. A relaxation stops, often at its first step in the second functional, once it is predicted to gain under 4 meV more in the first or 8 meV in the second, and that gain is counted. One that runs out of steps may have up to 50 meV left. The size correction (after Kumagai and Oba) uses a static permittivity of 10 to 51 by axis.", "Each charge's spin was set by Hund's rule.", "The remaining notes are on the crystal's structure and ground state.", "r²SCAN puts Cu's and Ag's filled d levels too high, so such a compound's gap is typically 0.8 to 1.5 eV too narrow, and can close."], "caution": "Some of these results are doubtful; see the notes after them.", "structure": {"cell": {"a": 15.271, "b": 3.542, "c": 9.449, "beta": 127.24}, "sites": [["Ag", "4i", 0.1172, 0, 0.7261], ["V", "4i", 0.1461, 0, 0.15], ["V", "4i", 0.3663, 0, 0.5776], ["O", "2a", 0, 0, 0], ["O", "4i", 0.1652, 0, 0.4092], ["O", "4i", 0.1782, 0, 0.0172], ["O", "4i", 0.3187, 0, 0.3584], ["O", "4i", 0.3465, 0, 0.7819], ["O", "4i", 0.5005, 0, 0.3119]], "relaxed_in": "r²SCAN", "starting_structure": "a measured one from the Crystallography Open Database"}, "values": {"stable_charges": null, "transition_levels": null, "formation_energy_with_fermi_level_at_valence_band_top_eV": null, "formation_energy_with_fermi_level_in_mid_gap_eV": null}, "ground_state": {"method": "r²SCAN", "program": "our DFT code", "energy_above_hull_meV_per_atom": 4, "magnetic_order": "none"}, "notes_on_the_results": {"notes": ["The band edges are HSE06's, by our DFT code, 1.9 eV apart. Aligned by the mean electrostatic potential, HSE06's valence-band top lies 0.69 eV below r²SCAN's, and its conduction-band bottom 0.43 eV above r²SCAN's, whose gap is 0.78 eV with the supercell's settings. Unless it is said below, a deep level stays put while those edges move, so its depth changes by that edge's shift.", "The defect's levels aren't settled, since at a charge of +4, +2, +1 and 0 a run didn't finish or didn't settle.", "These further numbers aren't settled. A state at a charge of 0 isn't counted, since some of the charge is in a band. r²SCAN has only that state, and so no level. The formation energy in mid-gap is then 0.97 eV, under the conditions of growth that favour the defect most."]}, "run_times": {"this_property": ["Our DFT code, r²SCAN single point (17 atoms, 48 k-points): 9 s on 4 vCPUs (AMD EPYC).", "Our DFT code, HSE06 single point with band energies (17 atoms, 81 k-points, bands at 8 k-points): 3.9 min on 16 vCPUs (AMD EPYC).", "Our DFT code, r²SCAN single point with band energies (17 atoms, 108 k-points, bands at 4 k-points): 21 s on 4 vCPUs (AMD EPYC).", "Our DFT code, r²SCAN DFPT Γ-point phonons, permittivity and Born charges with their ground state (17 atoms, 120 k-points, further k-points of its own for the field's response): 73 s on 16 vCPUs (AMD EPYC).", "pydefect, finite-size charge corrections, 11 runs: 2 to 3 s each on 4 vCPUs (AMD EPYC), summing to 31 s.", "Its runs, timed or not, include those on the perfect crystal, and any on an element, but not those behind its hull of competing phases."]}}